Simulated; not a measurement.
{"formula": "C9H14O4S", "space_group": "P-1", "property": "band gap", "method": {"name": "HSE06, without phonons or spin–orbit coupling, but for the values that name the coupling", "program": "dft", "known_error": "In our tests on crystals of molecules or rare-gas atoms, HSE06's gap was 2 to 4.6 eV narrower than our G₀W₀'s and 3.8 narrower than one measured band gap, though 0.3 above one edge of absorption."}, "notes": ["Coordinates of k are in the reciprocal axes of the conventional cell."], "values": {"band_gap_eV": 5.58, "gap_type": "indirect, but nearly direct", "valence_top_at": "zone-boundary point k = (0.5, 0, 0.5)", "conduction_bottom_at": "zone-boundary point k = (0, 0.5, 0)", "least_direct_gap_eV": 5.6, "least_direct_gap_at": "zone-boundary point k = (0, 0.5, 0)", "band_gap_with_spin_orbit_eV": 5.58}, "structure": {"cell": {"a": 5.714, "b": 7.597, "c": 11.883, "alpha": 84.86, "beta": 78.42, "gamma": 71.21}, "sites": [["C", "2i", 0.0352, 0.2644, 0.1147], ["C", "2i", 0.0826, 0.1506, 0.7926], ["C", "2i", 0.2285, 0.7414, 0.8303], ["C", "2i", 0.2531, 0.7164, 0.4505], ["C", "2i", 0.2544, 0.8312, 0.708], ["C", "2i", 0.2873, 0.0184, 0.7154], ["C", "2i", 0.3068, 0.8657, 0.9016], ["C", "2i", 0.3211, 0.0379, 0.8369], ["C", "2i", 0.4154, 0.5448, 0.8314], ["H", "2i", 0.0326, 0.3173, 0.0262], ["H", "2i", 0.0898, 0.8804, 0.1722], ["H", "2i", 0.0893, 0.3584, 0.161], ["H", "2i", 0.0622, 0.2969, 0.7772], ["H", "2i", 0.1779, 0.1285, 0.1121], ["H", "2i", 0.202, 0.8545, 0.4101], ["H", "2i", 0.2458, 0.6133, 0.3942], ["H", "2i", 0.3642, 0.4548, 0.7805], ["H", "2i", 0.3936, 0.0701, 0.6418], ["H", "2i", 0.4382, 0.6792, 0.474], ["H", "2i", 0.4162, 0.7429, 0.6516], ["H", "2i", 0.4143, 0.4876, 0.9188], ["H", "2i", 0.3928, 0.4557, 0.2053], ["H", "2i", 0.4402, 0.1104, 0.8586], ["O", "2i", 0.0327, 0.8639, 0.6539], ["O", "2i", 0.0919, 0.5319, 0.6282], ["O", "2i", 0.2224, 0.2124, 0.4565], ["O", "2i", 0.359, 0.82, 0.9963], ["S", "2i", 0.0228, 0.713, 0.573]], "relaxed_in": "r²SCAN+rVV10", "starting_structure": "a measured one from the Crystallography Open Database"}, "ground_state": {"method": "r²SCAN+rVV10", "program": "dft", "energy_above_hull_meV_per_atom": 199, "band_gap_eV": 4.25, "magnetic_order": "none"}, "notes_on_the_results": {"notes": ["Spin–orbit coupling doesn't change the gap in r²SCAN on this structure, and so is taken not to change HSE06's.", "The remaining notes are on the crystal's structure and ground state.", "Its volume ends 8% smaller than in the measured structure from which it began. The calculation leaves out thermal and zero-point expansion."]}, "run_times": {"this_property": ["HSE06 single point with band energies (56 atoms, 16 k-points, bands at 4 k-points): 21 s on 16 vCPUs (AMD EPYC).", "r²SCAN single point, 2 runs (56 atoms): 5 s (24 k-points) and 14 s (100 k-points) on 16 vCPUs (AMD EPYC).", "r²SCAN single point with band energies, 2 runs (56 atoms, 24 k-points): 12 s (bands at 54 k-points) and 16 s (bands at 109 k-points) on 16 vCPUs (AMD EPYC).", "r²SCAN+SOC single point with band energies (56 atoms, 24 k-points, with a search for the band edges over many further k-points): 19 s on 16 vCPUs (AMD EPYC).", "Together these used 23 vCPU-minutes.", "Of these, the runs added for a study of the band edges with spin–orbit coupling (methods run: r²SCAN, r²SCAN+SOC) used 18 vCPU-minutes.", "A calculation may also rest on runs that weren't added for it."]}}